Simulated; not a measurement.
{"formula": "Ba2AuZnSn2", "space_group": "P-6m2", "property": "electric field gradients and quadrupole couplings", "method": {"name": "r²SCAN", "program": "dft", "known_error": "These runs use's own PAW data, which differ from the ground state's."}, "notes": ["The gradients are for atoms at rest. Vzz is the tensor's principal value of largest size. A coupling is the size of eQVzz/h, for the isotope's tabulated quadrupole moment Q (Stone, IAEA, INDC(NDS)-0833, 2021). A site's number counts its element's sites in the structure's order.", "Spin–orbit coupling is left out, which can move the gradients at and beside Au and Sn. In our tests it moved some heavy elements' by next to nothing, and Bi's in Bi₂Se₃ by over half."], "caution": "Some of these results are doubtful; see the notes after them.", "structure": {"cell": {"a": 4.697, "c": 10.073}, "sites": [["Ba", "2g", 0, 0, 0.2449], ["Au", "1c", "1/3", "2/3", 0], ["Zn", "1f", "2/3", "1/3", 0.5], ["Sn", "1d", "1/3", "2/3", 0.5], ["Sn", "1e", "2/3", "1/3", 0]], "relaxed_in": "r²SCAN", "starting_structure": "a calculated one from the Open Quantum Materials Database"}, "values": {"sites": {"Ba": {"Vzz_1e21_V_per_m2": -3.62, "asymmetry": 0.0, "isotope": "137Ba", "quadrupole_coupling_size_MHz": 20.7, "highest_NQR_line_MHz": 10.3}, "Au": {"Vzz_1e21_V_per_m2": 28.5, "asymmetry": 0.0, "Vzz_axis": "along c", "isotope": "197Au", "quadrupole_coupling_size_MHz": 377, "highest_NQR_line_MHz": 189}, "Zn": {"Vzz_1e21_V_per_m2": 8.74, "asymmetry": 0.0, "isotope": "67Zn", "quadrupole_coupling_size_MHz": 25.8, "highest_NQR_line_MHz": 7.74}, "Sn1": {"Vzz_1e21_V_per_m2": -11.3, "asymmetry": 0.0}, "Sn2": {"Vzz_1e21_V_per_m2": -13.7, "asymmetry": 0.0}}}, "ground_state": {"method": "r²SCAN", "program": "dft", "energy_above_hull_meV_per_atom": 11, "magnetic_order": "none"}, "notes_on_the_results": {"notes": ["By Löwdin's projections in the DFT code, Au's d orbitals hold 9.66 electrons, and dxy + dx²−y² − (dxz + dyz)/2 − dz² is −0.08, with z along the axis of Vzz. These counts move charge from anions to cations, so they compare only between sites with like neighbours, and to about 0.03 electron. A positive imbalance makes Vzz more positive, but uneven p orbitals, which aren't counted, often outweigh it.", "The gradient at Au is less sure than the known error says. Those of linear gold(I) were 11 to 38% too small, and those of square-planar gold(III) up to 1.9 mm/s off, most of all where the measured one is near zero.", "At Ba, Zn, Sn1 and Sn2, a coarser mesh of k-points may change the gradient by up to a quarter, or by 0.04 × 10²¹ V/m² where it is small."]}, "run_times": {"this_property": ["r²SCAN single point with electric field gradients (6 atoms, 2,400 k-points): 84 s on 4 vCPUs (Intel Xeon).", "r²SCAN single point with electric field gradients on a coarser k-mesh as a check (6 atoms, 1,372 k-points): 38 s on 4 vCPUs (Intel Xeon).", "r²SCAN single point (6 atoms, 605 k-points): 24 s on 4 vCPUs (AMD EPYC).", "Together these used 9.7 vCPU-minutes."]}}